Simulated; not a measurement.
{"formula": "CeMnIrSi2", "space_group": "I-4m2", "property": "magnetic ground state among collinear orders", "method": {"name": "r²SCAN", "program": "dft", "known_error": "On compounds of Ce, Yb and the actinides in our tests, it told rightly whether a magnet has a net moment or is an antiferromagnet in 29 of 41, and gave moments to 30 of 43 that have no magnetic order. Its competing phases and elements may have used any of our builds. Put on one zero, their energies agreed within 0.13 meV per atom in nine of ten, but about one magnetic run in fifty ended in another state."}, "notes": ["The moments are spins alone, and a site's is that within a sphere whose radius is about 0.4 of its atom's shortest bond.", "The values with spin–orbit coupling rest on a further run, with no atom moved and the spins started along c. All the others leave it out. A small change in Ce's spin doesn't show that the coupling matters little.", "r²SCAN leaves the 4f electron of trivalent Ce at the Fermi level, which can make an insulator a metal. A partly filled 4f shell has several states in r²SCAN, and a calculation can end in one that is up to 0.1 eV per atom above the lowest.", "Plain r²SCAN's moments in the antiferromagnetic metals that we tested were about right where the measured ones are large, but 1 to 2 μB too high where those are about 2 μB or less. Plain r²SCAN also gives moments, small or large, to many metals that have no magnetic order.", "The moment on Ce is the spin alone, without the orbital moment, which opposes the spin and is usually larger."], "caution": "Some of these results are doubtful; see the notes after them.", "values": {"magnetic_order": "antiferromagnetic", "kind_of_order_is_decided_in_this_method": true, "net_moment_μB_per_formula_unit": 0.0, "site_moments_μB": {"Ce": [0.77, -0.77], "Mn": [3.28, -3.28], "Si": [0.05, -0.05, 0.0]}, "with_spin_orbit": {"sizes_of_spin_moments_μB": {"Ce": 0.73, "Mn": 3.28}}, "without_it_on_the_same_k_points": {"sizes_of_spin_moments_μB": {"Ce": 0.77, "Mn": 3.29}}, "list_of_orders": [{"order": "the ground state's order (spins opposed in half of the Mn–Mn pairs at 4.06 Å, half at 5.90 Å and 1/4 of the Ce–Mn pairs at 3.28 Å)", "energy_meV_per_magnetic_atom": -56}, {"order": "spins opposed in half of the Mn–Mn pairs at 4.06 Å, half at 5.90 Å and 3/4 of the Ce–Mn pairs at 3.28 Å", "energy_meV_per_magnetic_atom": -45}, {"order": "spins opposed in none of the Mn–Mn pairs at 4.06 Å, all at 5.90 Å and half of the Ce–Mn pairs at 3.28 Å", "energy_meV_per_magnetic_atom": -12.8}, {"order": "parallel spins", "energy_meV_per_magnetic_atom": 0}, {"order": "Ce opposed to Mn (spins opposed in none of the Mn–Mn pairs at 4.06 Å, none at 5.90 Å and all of the Ce–Mn pairs at 3.28 Å)", "energy_meV_per_magnetic_atom": 7.6}, {"order": "spins opposed in all of the Mn–Mn pairs at 4.06 Å, half at 5.90 Å and half of the Ce–Mn pairs at 3.28 Å", "energy_meV_per_magnetic_atom": 12.7}]}, "structure": {"cell": {"a": 4.043, "c": 10.429}, "sites": [["Ce", "2a", 0, 0, 0], ["Mn", "2c", 0, 0.5, 0.25], ["Ir", "2d", 0, 0.5, 0.75], ["Si", "4e", 0, 0, 0.382]], "relaxed_in": "r²SCAN", "starting_structure": "a calculated one from the Alexandria database"}, "ground_state": {"method": "r²SCAN", "program": "dft", "energy_above_hull_meV_per_atom": 0}, "notes_on_the_results": {"notes": ["By their coarse meshes of k-points, the list's energies can be several meV off.", "Mn spins are opposed in half of the Mn–Mn pairs at 4.04 Å and in all at 5.72 Å. Ce spins are opposed in half of the Ce–Ce pairs at 4.04 Å and in all at 5.72 Å. The spins form (101) layers 0.9 to 2.8 Å apart, two up and two down.", "This is the lowest state found from six collinear starts. The list's distances and energies, per Ce or Mn atom, are from rougher runs with fewer k-points, on the structure to which parallel spins first relaxed. With the two compared states relaxed and with the full k-points, this state lies 49 meV per Ce or Mn atom below parallel spins.", "Parallel spins gain 12.1 meV per Ce or Mn atom by a distortion that changes the crystal's symmetry, to which an opposed order led, and the comparison allows for that. Much of that gain may come from another filling of the f orbitals, and not from the atoms' moves.", "In its magnetic order, a distortion strains the crystal by up to 0.2%, which is averaged out in the structure that is given."]}}